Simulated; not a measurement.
{"formula": "V12Ga3Sn", "space_group": "Pmmm", "property": "orbital make-up of the electronic states", "method": {"name": "r²SCAN, with Löwdin's projections of the states", "program": "our DFT code", "known_error": "In our tests on 61 crystals, our DFT code and VASP agreed within 0.05 eV on a centre and 1 point on a share nine times in ten, but another choice of orbitals often changes a share by 10 to 60% of itself, and typically moves a centre by 0.1 eV, or by 0.3 for an early metal's d and 0.7 for a metal's p."}, "notes": ["Our DFT code projects the states on free atoms' orbitals, made orthogonal by Löwdin's method, and our own script averages over energy, so counts and shares are approximate.", "A shell's centre is the mean energy of the middle 80% of its filled states, over all its element's atoms, and its marks are the means around their 10% and 90% points. Its count includes its share of the bonds, so a formally empty shell has one too.", "Energies are from the Fermi level, and states are counted down to −17 eV. A shell may have gaps between its marks, so its centre is a mean and needn't be a level. Weight in a distant band can pull a mark far out, and the centre too.", "Densities of states are of both spins, and are converged to about 5%, except beside narrow peaks and in dips. Those at the Fermi level are averaged over about 0.1 eV, so beside a steep edge they take in its tail.", "The rest of the states lies in shells that aren't named, such as most elements' outer s, or in no orbital, as between the atoms. Most metals' empty p shells aren't projected on, so their neighbours' counts and shares take in part of that weight.", "These states are calculated without spin–orbit coupling, which would split Sn 5p.", "The remaining notes are on the crystal's structure and ground state.", "r²SCAN can give a metal moments that are too large, or that the real one lacks, and can choose the wrong order."], "caution": "The crystal's structure or ground state is in some doubt; see the notes after the results.", "values": {"filled_shells": {"V 3d": {"electrons_per_atom": 4.0, "centre_eV": -1.53, "lower_mark_eV": -3.4, "upper_mark_eV": -0.3}, "Ga 4s": {"electrons_per_atom": 1.2, "centre_eV": -7.26, "lower_mark_eV": -8.2, "upper_mark_eV": -4.5}, "Ga 4p": {"electrons_per_atom": 2.8, "centre_eV": -2.84, "lower_mark_eV": -4.7, "upper_mark_eV": -1.0}, "Sn 5s": {"electrons_per_atom": 1.3, "centre_eV": -8.71, "lower_mark_eV": -9.6, "upper_mark_eV": -5.5}, "Sn 5p": {"electrons_per_atom": 3.2, "centre_eV": -3.51, "lower_mark_eV": -5.0, "upper_mark_eV": -1.3}}, "states_at_the_fermi_level_per_eV_per_atom": 0.96, "mean_states_per_eV_per_atom_in_ranges_from_the_fermi_level": {"−1.5 to 0 eV": 1.1, "−0.3 to 0 eV": 1.08, "0 to 0.3 eV": 0.91, "0 to 1.5 eV": 0.79}, "shares_at_the_fermi_level_percent": {"V 3d": 86, "Ga 4p": 5, "Sn 5p": 1, "the rest": 8}, "states_at_the_fermi_level_per_eV_per_atom_of_its_element": {"V 3d": 1.1, "Ga 4s": 0.018, "Ga 4p": 0.24, "Sn 5s": 0.015, "Sn 5p": 0.19}}, "structure": {"cell": {"a": 4.826, "b": 4.859, "c": 9.668}, "sites": [["V", "2i", 0.2536, 0, 0], ["V", "2j", 0.2415, 0, 0.5], ["V", "2r", 0, 0.5, 0.1215], ["V", "2r", 0, 0.5, 0.3645], ["V", "4v", 0.5, 0.2474, 0.2427], ["Ga", "1f", 0.5, 0.5, 0], ["Ga", "2q", 0, 0, 0.2493], ["Sn", "1h", 0.5, 0.5, 0.5]], "relaxed_in": "r²SCAN", "starting_structure": "a calculated one from the Alexandria database"}, "ground_state": {"method": "r²SCAN", "program": "our DFT code", "energy_above_hull_meV_per_atom": 44, "magnetic_order": "antiferromagnetic"}, "notes_on_the_results": {"notes": ["Within 1.5 eV of the Fermi level the density of states, per eV and atom and averaged over about 0.1 eV, is highest (1.52) at the lower end of that range. Within 1.5 eV of the Fermi level it is lowest (0.56) at +0.60 eV.", "The remaining notes are on the crystal's structure and ground state.", "In its magnetic order, a distortion strains the crystal by up to 0.8% and shifts atoms by up to 0.05 Å, which is averaged out in the structure that is given."]}, "run_times": {"this_property": ["Our DFT code, r²SCAN single point with density of states (32 atoms, 128 k-points, 896-point k-mesh for the density of states, spin-polarised): 20 min on 16 vCPUs (AMD EPYC)."]}}